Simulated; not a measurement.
{"subject": "Segregation of Cu in place of Al to the metastable form of the coincidence interface of Al-terminated θ-CuAl2(001) with Ta-terminated WC-type TaN(0001)", "series": ["Guests in place of Al at the metastable form of the coincidence interface of Al-terminated θ-CuAl2(001) with Ta-terminated WC-type TaN(0001), in which the guest changes", "Cu in place of Al at the interfaces of CuAl2 (θ phase), in which the other material or the faces that meet changes"], "method": "Plane-wave PAW r²SCAN, at a cutoff of 510 eV, with no spin–orbit coupling, zero-point energy or entropy. The periodic cell has 198 sites and one guest for every 1.08 nm² of the interface, 8.5 Å from its images. Its size is fixed, and its second interface, whose atoms are held, is 13.0 Å away across the CuAl2. The learned potential PET-MAD proposed forms at the interface from 69 starts. r²SCAN relaxed 14 of those forms, mostly the likeliest to be lowest. The perfect crystal, in a cell of 96 sites, was searched likewise. A guest beside a vacancy wasn't tried, and a large one may lie lower there. Nor was it tried on the sites of the TaN or inside that, where it may lie lower. Relaxations ran to 0.015 eV/Å, looser than the program's default, on 4 k-points with a Gaussian smearing of 0.25 eV. Each energy is a single point on 22 k-points, at a smearing of 0.15 eV, with a search for lower electronic states, extrapolated to no smearing. In those the program solves a few k-points and interpolates to the rest, which isn't its default, and the search's trials take a coarser mesh. The other cells' meshes are about as dense. The other methods are such single points on r²SCAN's lowest structures, scaled to their own volume of CuAl2: PBEsol (480 eV, lengths × 1.0011) and RPBE (480 eV, lengths × 1.0199). Neighbours are an element's atoms up to 1.25 times as far as its nearest. A Bader charge is left out where the program warned that the basins are ill-defined. A segregation energy is a form's energy less that of the guest's lowest form in the perfect crystal, so a negative one means that the interface binds it. Whether the guest would dissolve or precipitate isn't tested.", "known_errors": "In our tests on 6 cases at interfaces, twice the area moved the lowest segregation energy by 0.04 eV on average (8% of the mean size, and at most 0.11 eV), and the change in the work of separation by 0.07 eV on average (8% of the mean size, and at most 0.18 eV). Harder searches on other potentials found a form over 0.05 eV lower, in the bulk or at the interface, in none of 20 random cases, and on the faces in 4 of 20. None of those tests had a compound wire or SiO2. ", "lab_check": "Too few measurements could be compared to pass or fail our segregation energies at interfaces. Against the only one, a loosely measured enthalpy at Al's interface with Al₂O₃, r²SCAN bound the guest too weakly, by 57% of the measured size.", "clean_interface": {"method": "r²SCAN", "surface_cells_of_wire_and_partner": [3, 15], "angle_between_their_shortest_lattice_vectors_deg": 15.0, "wire_strain_percent": 0, "partner_principal_strains_percent": [0.1, -3.7], "wire_thickness_A": 13.0, "partner_thickness_A": 11.0, "wire_atoms_in_a_full_layer": 18, "wire_atoms_added_at_the_interface": 3, "wires_outer_layers": [{"atoms": 15, "spacing_from_the_partners_first_layer_A": 2.29}], "pairs_across_the_interface": {"Al-N": {"shortest_A": 3.72}, "Al-Ta": {"shortest_A": 2.7, "within_3.49_A": {"pairs_per_nm2": 38.9, "mean_A": 2.84}}, "Cu-N": {"shortest_A": 3.61}, "Cu-Ta": {"shortest_A": 2.63, "within_3.62_A": {"pairs_per_nm2": 2.8, "mean_A": 2.74}}}, "work_of_separation_J_m2": 3.94, "parted_face": "The faces keep the interface's own arrangement or number of atoms, so they aren't both perfect.", "work_of_adhesion_against_a_perfect_face_J_m2": 3.65, "work_of_parting_one_layer_within_the_wire_J_m2": 2.19, "found_by": "learned potentials' searches over translations and the number of the wire's formula units, with the lowest forms relaxed in r²SCAN. The orientation and termination were chosen, and the interface was kept sharp."}, "doubts": ["Some of these results are doubtful; see the notes after them."], "in_the_perfect_crystal": [{"form": "in place of Al", "r²SCAN": {"site_without_the_guest": {"neighbours": "4 Cu at a mean 2.56 Å and 11 Al at a mean 3.04 Å", "Voronoi_volume_A3": 15.6}, "guest_to_neighbours_A": {"Cu": [2.57, 2.57, 2.57, 2.57], "Al": [2.62, 2.72, 2.73, 3.05, 3.06, 3.06, 3.06, 3.12, 3.12, 3.21, 3.21]}, "guest_Voronoi_volume_A3": 15.1, "largest_move_of_the_host_A": 0.12, "guest_Bader_charge_e": -0.35}}], "at_the_interface": [{"form": "in place of Al, 1.1 Å from the plane", "such_places_per_nm2": 0.93, "r²SCAN": {"site_without_the_guest": {"neighbours": "1 Cu at a mean 2.45 Å, 6 Al at a mean 2.86 Å and 3 Ta at a mean 2.81 Å", "Voronoi_volume_A3": 17.1}, "guest_to_neighbours_A": {"Al": [2.48, 2.5, 2.63, 2.7, 2.96], "Cu": [2.49], "Ta": [2.65, 2.76, 2.92]}, "guest_Voronoi_volume_A3": 15.6, "largest_move_of_the_host_A": 0.35, "segregation_energy_eV": -0.24}}, {"form": "in place of Al, 1.1 Å from the plane", "such_places_per_nm2": 0.93, "r²SCAN": {"site_without_the_guest": {"neighbours": "1 Cu at a mean 2.34 Å, 7 Al at a mean 2.90 Å and 3 Ta at a mean 2.81 Å", "Voronoi_volume_A3": 16.6}, "guest_to_neighbours_A": {"Cu": [2.38], "Al": [2.52, 2.63, 2.71, 2.76, 2.78, 2.81], "Ta": [2.67, 2.83, 2.84]}, "guest_Voronoi_volume_A3": 14.9, "largest_move_of_the_host_A": 0.34, "segregation_energy_eV": -0.22}}, {"form": "in place of Al, 1.2 Å from the plane", "such_places_per_nm2": 0.93, "r²SCAN": {"site_without_the_guest": {"neighbours": "2 Cu at a mean 2.63 Å, 7 Al at a mean 2.94 Å and 3 Ta at a mean 2.87 Å", "Voronoi_volume_A3": 17.0}, "guest_to_neighbours_A": {"Cu": [2.45, 2.91], "Al": [2.68, 2.73, 2.75, 2.76, 2.95, 3.07, 3.26], "Ta": [2.7, 2.87, 2.93]}, "guest_Voronoi_volume_A3": 16.0, "largest_move_of_the_host_A": 0.33, "segregation_energy_eV": -0.12}}, {"form": "in place of Al, 1.1 Å from the plane", "such_places_per_nm2": 0.93, "r²SCAN": {"site_without_the_guest": {"neighbours": "1 Cu at a mean 2.31 Å, 3 Ta at a mean 2.81 Å and 8 Al at a mean 2.99 Å", "Voronoi_volume_A3": 16.4}, "guest_off_that_site_A": 0.44, "guest_to_neighbours_A": {"Cu": [2.38], "Al": [2.45, 2.51, 2.58, 2.63, 2.79], "Ta": [2.66, 2.67, 3.26]}, "guest_Voronoi_volume_A3": 14.5, "largest_move_of_the_host_A": 0.45, "segregation_energy_eV": -0.11}}, {"form": "in place of Al, 1.2 Å from the plane", "such_places_per_nm2": 0.93, "r²SCAN": {"site_without_the_guest": {"neighbours": "1 Cu at a mean 2.47 Å, 8 Al at a mean 3.00 Å and 3 Ta at a mean 2.85 Å", "Voronoi_volume_A3": 17.3}, "guest_to_neighbours_A": {"Cu": [2.51], "Al": [2.66, 2.72, 2.72, 2.74, 2.82, 3.2, 3.33], "Ta": [2.78, 2.83, 2.84]}, "guest_Voronoi_volume_A3": 16.3, "largest_move_of_the_host_A": 0.24, "segregation_energy_eV": -0.08}}, {"form": "in place of Al, 1.1 Å from the plane", "such_places_per_nm2": 0.93, "r²SCAN": {"site_without_the_guest": {"neighbours": "2 Cu at a mean 2.54 Å, 3 Ta at a mean 2.80 Å and 6 Al at a mean 2.88 Å", "Voronoi_volume_A3": 16.2}, "guest_to_neighbours_A": {"Cu": [2.36, 2.71], "Al": [2.62, 2.66, 2.74, 2.88, 2.9, 3.1], "Ta": [2.67, 2.79, 2.8]}, "guest_Voronoi_volume_A3": 15.0, "largest_move_of_the_host_A": 0.23, "segregation_energy_eV": -0.05}}, {"form": "in place of Al, 1.2 Å from the plane (the roomiest site)", "such_places_per_nm2": 0.93, "r²SCAN": {"site_without_the_guest": {"neighbours": "1 Cu at a mean 2.57 Å, 7 Al at a mean 2.94 Å and 3 Ta at a mean 2.88 Å", "Voronoi_volume_A3": 18.0}, "guest_to_neighbours_A": {"Cu": [2.62], "Al": [2.63, 2.74, 2.87, 2.89, 2.97, 2.99, 3.04], "Ta": [2.75, 2.88, 2.92]}, "guest_Voronoi_volume_A3": 17.3, "largest_move_of_the_host_A": 0.12, "segregation_energy_eV": -0.03}}, {"form": "in place of Al, 1.1 Å from the plane (the tightest site)", "such_places_per_nm2": 0.93, "r²SCAN": {"site_without_the_guest": {"neighbours": "3 Cu at a mean 2.72 Å, 6 Al at a mean 2.89 Å and 3 Ta at a mean 2.81 Å", "Voronoi_volume_A3": 16.1}, "guest_to_neighbours_A": {"Cu": [2.42, 2.76, 2.82], "Al": [2.57, 2.68, 2.76, 2.82, 2.87], "Ta": [2.66, 2.84, 2.86]}, "guest_Voronoi_volume_A3": 15.0, "largest_move_of_the_host_A": 0.23, "segregation_energy_eV": 0.0}}], "lowest_form": {"segregation_energy_eV": {"r²SCAN": -0.24, "PBEsol": -0.21, "RPBE": -0.21}, "agreement": "The methods agree on the sign. In r²SCAN, PBEsol and RPBE the interface binds the guest. They span 0.03 eV, or 12% of the largest."}, "cohesion": {"method": "The cell is parted between its two materials by 13 Å of vacuum, with a dipole correction, and relaxed. The change in the work of separation is the guest's energy on the faces less that in its lowest form at the interface (Rice and Wang's measure), so a positive one strengthens it and a negative one embrittles it. This is ideal brittle parting, with no plasticity, and it matters only as far as the guest gathers there. r²SCAN relaxed 11 of the potential's forms on the faces. The two materials stay joined at the cell's second interface.", "lab_check": "This sort missed its lab check, of the sign of a guest's effect on adhesion. With the guest in the lowest form that counted on either face, r²SCAN (in some cases r²SCAN+rVV10) had the right sign in 12 of 13 cases where it lowers a measured adhesion, and in 6 of 11 where it raises one (3 of 11 before we found values on oxides' faces unsound, and stopped counting them). With the guest kept on the wire's face those were 9 of 13 and 9 of 11. Most of the measurements are loose, and a bare face can be far more reactive than a real one.", "doubts": ["Some of these results are doubtful; see the notes after them."], "with_the_guest_on_the_face_of_the_wire": {"form": "in place of Al, 1.6 Å beneath the outermost plane of the face of CuAl2, though open to the vacuum", "r²SCAN": {"site_without_the_guest": {"neighbours": "2 Cu at a mean 2.48 Å and 5 Al at a mean 2.66 Å"}, "guest_to_neighbours_A": {"Cu": [2.45, 2.48], "Al": [2.48, 2.5, 2.51, 2.53, 2.54]}, "largest_move_of_the_host_A": 0.19, "change_in_work_function_eV": 0.05, "segregation_energy_eV": -1.01}, "change_in_work_of_separation_eV_per_guest": {"r²SCAN": -0.77, "PBEsol": -0.78, "RPBE": -0.75}}, "with_the_guest_on_the_face_of_the_other_material": {"form": "2.0 Å beyond the outermost plane of the face of TaN, with one Al site left empty on the other face", "r²SCAN": {"site_without_the_guest": {"neighbours": "5 Al at a mean 2.76 Å and 1 Cu at a mean 2.76 Å"}, "guest_to_neighbours_A": {"Ta": [2.59, 2.6, 2.6], "N": [3.43]}, "largest_move_of_the_host_A": 1.13, "guest_Bader_charge_e": -0.4, "change_in_work_function_eV": -0.37}}, "notes_on_the_results": {"doubts": ["A form that counts on the faces moves three or more of the host's atoms by over 0.6 Å in this narrow cell, so its energy may depend on the coverage. ", "In r²SCAN, on the faces, the cell without the guest is magnetic, which may be an artefact.", "The clean CuAl2 parts more easily within itself, so this isn't where the joint would break, and its own atoms may also gain by staying on the other face.", "So its faces are metastable, and the value of a guest that disturbs them is unsure by up to about 0.5 eV."]}}, "structure": {"about": "The lowest form at the interface, relaxed in r²SCAN, in Å, from the guest outwards. The interface is normal to z.", "cell": [[6.001, 6.001, 0.0], [-12.001, 6.001, 0.0], [-0.606, -0.121, 23.986]], "atoms": "Cu 0.00 0.00 0.00; Al 1.39 2.06 -0.12; Cu -0.90 1.56 -1.72; Al -1.93 -1.58 -0.06; Al 0.70 -2.53 -0.11; Ta -0.46 -1.36 2.23; Al 2.64 -0.58 -0.13; Ta 1.53 0.63 2.21; Ta -1.24 1.46 2.20; Al -2.78 1.02 -0.09; Al -1.11 3.26 -0.04; Al -1.12 -1.83 -2.81; Al 1.89 -0.69 -3.02; N -0.07 0.25 3.67; Al 1.05 2.12 -2.93; Ta 2.34 -2.17 2.23; Cu -0.24 0.18 -3.93; Ta -3.27 -0.53 2.18; Cu 2.55 -2.59 -1.78; Ta 0.71 3.46 2.18; Al -2.58 0.86 -3.26; N 0.72 -2.54 3.68; Cu -3.01 -2.96 -1.66; N -2.09 -1.74 3.66; Cu -3.22 2.75 -1.79; N 2.72 -0.55 3.68; Ta 0.31 -4.14 2.18; N 1.91 2.27 3.66; N -2.87 1.07 3.66; Ta 4.30 -0.15 2.18; Al -4.70 -1.15 -0.15; Al 4.63 1.46 -0.16; N -0.88 3.07 3.67; Al 0.79 -3.86 -2.91; Ta 3.50 2.66 2.17; Al 3.89 1.12 -2.96; Al -1.16 3.99 -2.87; Al 3.73 -3.50 -0.02; Ta -4.05 2.27 2.20; Ta -2.08 4.27 2.24; Al -4.32 -1.05 -2.85; Ta -0.48 -1.34 5.11; Ta 1.52 0.66 5.11; Ta -1.27 1.46 5.10; Al 0.74 -1.88 -5.19; Cu -3.83 4.10 0.06; Al 5.52 -1.37 -0.04; Al 1.84 1.09 -5.32; Cu 2.80 -2.90 -4.15; Al -5.46 2.00 -0.19; Al -1.14 2.15 -5.30; Al -2.21 -0.84 -5.36; Cu -3.10 -2.86 -4.12; Al 4.79 -1.92 -2.86; Ta 2.33 -2.14 5.12; Ta -3.28 -0.54 5.09; N 3.53 -3.34 3.69; Cu -3.22 3.11 -4.17; N 4.70 1.47 3.66; Cu 5.85 0.10 -1.86; N -4.89 -0.92 3.65; Ta 0.72 3.46 5.09; Ta 3.12 -4.94 2.21; Ta 5.15 -2.95 2.20; Cu -6.17 0.13 -1.70; Ta -6.07 0.27 2.16; Cu -0.19 0.12 -6.45; N -3.69 3.87 3.68; Al -5.33 2.12 -3.07; Al 3.76 -0.81 -5.26; N -0.08 0.26 6.56; Ta -2.48 -3.34 5.10; Al -1.06 -3.82 -5.26; Ta 0.32 -4.14 5.11; Al 0.74 4.00 -5.28; Al 3.76 -4.81 -2.73; Ta 4.32 -0.14 5.11; N 5.51 -1.34 3.69; Ta -4.08 2.26 5.10; Al -4.20 1.03 -5.39; Ta -2.08 4.27 5.11; N -5.67 1.86 3.66; N 0.72 -2.54 6.57; N -2.08 -1.74 6.56; N 2.72 -0.54 6.58; N 1.92 2.26 6.56; Cu 5.89 0.10 -4.19; N -2.88 1.06 6.55; N -0.88 3.07 6.55; Al 7.46 0.71 -0.11; Cu -6.27 0.03 -4.14; Ta 7.11 -0.93 2.25; Al 1.92 -4.96 -5.36; Cu 2.77 -2.94 -6.55; Cu 2.82 3.12 -6.49; Al -2.26 5.11 -5.36; Ta 3.12 -4.94 5.12; Al 1.85 -0.85 -7.50; Ta 5.12 -2.94 5.12; Al -0.87 -2.16 -7.56; Ta -6.08 0.27 5.10; Al -7.94 -0.21 -0.10; Cu -3.13 3.13 -6.61; Al -2.18 1.06 -7.66; Al 0.66 2.26 -7.68; Ta -0.48 -1.34 8.01; Al 4.81 -3.91 -5.30; N 3.52 -3.34 6.58; Ta 1.52 0.66 8.04; N 4.72 1.46 6.57; N -4.88 -0.93 6.55; Ta -1.28 1.46 8.00; N 7.51 0.68 3.69; Al 7.94 -0.94 -2.74; N -3.68 3.87 6.56; N -7.67 -0.12 3.67; Al 3.82 1.09 -7.53; N 1.52 -5.33 6.58; Ta 2.33 -2.14 8.03; Ta -3.28 -0.54 8.00; N 5.52 -1.34 6.58; Al -4.13 -0.88 -7.63; Ta 0.72 3.46 8.00; Ta 7.12 -0.94 5.13; Cu 5.89 0.16 -6.57; Cu -0.24 -0.10 -8.84; Al 6.80 -1.93 -5.34; N -5.68 1.87 6.56; Ta -2.48 -3.34 8.01; Ta 0.32 -4.14 8.03; Cu -6.25 0.00 -6.57; Ta 4.32 -0.14 8.03; Al 4.86 -1.95 -7.49; Ta -4.08 2.26 8.01; Ta -2.08 4.27 8.00; Al -1.33 4.20 -8.36; Al 1.06 -4.16 -8.45; Al -5.30 2.19 -7.55; N -0.07 0.27 9.48; Cu -2.93 -2.81 -8.85; Cu 3.01 -2.61 -8.92; N 0.72 -2.53 9.45; N -2.10 -1.72 9.44; Al 2.16 0.76 -9.56; N 2.72 -0.53 9.48; N -2.89 1.06 9.43; N 1.91 2.26 9.47; N -0.88 3.07 9.41; Ta 3.12 -4.94 8.04; Ta 5.12 -2.94 8.04; Cu -3.43 2.76 -8.96; Al 3.84 -4.90 -7.87; Ta -6.08 0.26 8.01; N -7.68 -0.13 6.56; Cu 5.53 -0.13 -8.93; N -4.88 -0.93 9.43; N 4.71 1.46 9.45; N 3.53 -3.34 9.50; Cu -5.89 0.33 -8.94; Ta 7.12 -0.94 8.04; Al -2.09 1.08 -10.58; N -3.68 3.86 9.45; Al 1.38 -1.65 -10.67; Al -1.45 -1.62 -10.69; Ta -0.49 -1.34 10.89; N 1.51 -5.33 9.50; Cu 0.24 0.46 -11.04; Ta -1.30 1.49 10.88; N 5.53 -1.35 9.50; Al -0.03 2.94 -10.68; Al 7.80 -0.95 -7.89; Ta 1.54 0.64 11.01; N -5.69 1.87 9.46; Ta 2.33 -2.17 10.92; Al -4.16 -1.01 -10.58; Ta 0.69 3.49 10.88; Ta -3.28 -0.53 10.96; Al 4.12 -1.22 -10.68; Cu 2.46 2.67 -11.04; Ta -2.47 -3.33 10.89; Ta 0.30 -4.12 10.94; Al 4.57 1.54 -10.65; Cu 2.39 -3.79 -10.86; Ta 4.35 -0.14 10.93; Cu -2.50 3.57 -10.94; Al -4.73 1.62 -10.72; Ta -2.05 4.24 10.86; Ta -4.06 2.23 10.90; Al 4.75 -3.96 -10.48; N -7.67 -0.13 9.45; Ta 3.16 -4.96 10.97; Ta -6.05 0.24 10.90; Ta 5.15 -2.96 11.02; Al 6.86 -1.84 -10.49; Cu 6.70 0.53 -10.86; Cu -6.64 -0.58 -10.95; Ta 7.14 -0.97 10.98; Al 9.03 -0.11 -10.48"}, "notes_on_the_results": {"doubts": ["The clean interface is only metastable. "]}, "run_times": ["relaxations with the learned potential PET-MAD, which propose the guest's sites, 3 runs (96 to 198 atoms): 45 to 504 s each on 16 vCPUs (AMD EPYC).", "r²SCAN relaxation, 2 runs (96 atoms): 94 to 129 s each on 8 vCPUs (AMD EPYC).", "r²SCAN single point, with a search for lower electronic states, in the DFT code, 2 runs (96 atoms): 359 to 501 s each on 8 vCPUs (AMD EPYC).", "PBEsol stresses of the perfect crystal, for its lattice, in the DFT code (6 atoms): 51 s on 16 vCPUs (AMD EPYC).", "PBEsol single point, with a search for lower electronic states, in the DFT code, 2 runs (96 atoms): 186 to 232 s each on 8 vCPUs (AMD EPYC, Intel Xeon).", "RPBE stresses of the perfect crystal, for its lattice, in the DFT code (6 atoms): 49 s on 16 vCPUs (AMD EPYC).", "RPBE single point, with a search for lower electronic states, in the DFT code, 2 runs (96 atoms): 235 to 813 s each on 8 vCPUs (AMD EPYC, Intel Xeon).", "r²SCAN relaxation, 14 runs (198 atoms): 302 to 1,155 s each on 16 vCPUs (AMD EPYC, Intel Xeon).", "r²SCAN single point, with a search for lower electronic states, in the DFT code, 2 runs (198 atoms): 1,574 to 1,710 s each on 16 vCPUs (AMD EPYC, Intel Xeon).", "r²SCAN relaxation, 17 runs (198 atoms): 19 to 54 s each on one H200.", "r²SCAN single point, with a search for lower electronic states, in the DFT code, 10 runs (198 atoms): 59 to 482 s each on one H200.", "PBEsol single point, with a search for lower electronic states, in the DFT code, 5 runs (198 atoms): 33 to 76 s each on one H200.", "RPBE single point, with a search for lower electronic states, in the DFT code, 5 runs (198 atoms): 30 to 178 s each on one H200."]}